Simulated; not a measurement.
{"material": "amorphous Sc₀.₈Ta₀.₂O₁.₇ on InSb", "family": "amorphous insulators on silicon, germanium and other cubic channels", "design": {"channel": "InSb", "host": "Sc", "guest": "Ta", "share": 0.2, "nitrogen": 0}, "what": "one cell of amorphous Sc₀.₈Ta₀.₂O₁.₇", "formula": "Sc32Ta8O68", "method": "Quenched from the melt with the learned potential PET-MAD, which also gave the vibrations, and relaxed with its cell in r²SCAN (our DFT code). The gap with vibrations is from one snapshot, so its difference from the gap at rest is noisy. A gap is at Γ. It passes over one filled level for every 20 anions, and up to as many empty ones that are spread over fewer than ten atoms. Our DFT code is version 0.2.0, and VASP is version 6.6.1, in our patched build r10. PET-MAD gives forces in two ways, as the gradient of its energy and by a quicker direct prediction, which needn't agree with it. This cell was quenched with the gradient, and the glasses in the method's own check against measurements with the direct forces. The optical permittivity is from r²SCAN in VASP.", "check_against_measurements": {"summary": "This method failed its check, against internal photoemission from one group on 12 channels and photoemission from seven groups on silicon. Between channels, a change in the insulator's conduction edge over the channel's valence edge was 0.68 eV off (root mean square), where 0.5 was allowed and predicting no change gives 0.70. A change of insulator was 0.69 eV off for electrons, against 0.64, and 0.87 for holes, against 0.92. Without silica, both were about twice as far off as predicting no change. Against internal photoemission, the conduction edges of insulators other than silica lay 0.5 eV too low on silicon, on average, and 0.5 eV too high on germanium. Barriers for holes were 0.7 eV too high on average, and Al₂O₃'s and HfO₂'s on silicon 0.9 to 2.3 eV too high. Nine of the alloy channels weren't compared, SiGe among them. The channel's gap, which the barrier for electrons subtracts, is unchecked, as are the density, the permittivity and the bonds.", "properties": {}}, "caveats": ["By our own rule, a cell is partly crystallised if its cations' strongest Bragg peak is over half a perfect crystal's. Glassy ones have 0.15 to 0.4 of it, and some lie between.", "The hybrid's gaps of these glasses can miss those of real films by about 2 eV either way. Silica's is 9.9 eV against a measured 8.9 (Afanas'ev and Stesmans, 2000)."], "quench_ps": 15.0, "partly_crystallised": false, "density_g_cm3": 4.776, "optical_permittivity_zz": 4.195, "gap_ev": {"r2scan": 4.311, "hse06": 5.44, "dielectric_dependent_pbe0": 6.101, "dielectric_dependent_pbe0_with_vibrations": 5.844}, "cations": {"Sc": {"anions_around": 5.781, "median_bond_angstrom": 2.095}, "Ta": {"anions_around": 5.875, "median_bond_angstrom": 1.982}}, "largest_force_left_ev_angstrom": 0.028, "structure_from_learned_potential": {"lattice_angstrom": [[11.145, 0.0, 0.0], [0.0, 11.145, 0.0], [0.0, 0.0, 11.145]], "sites_fractional": [["Sc", 0.6229, 0.603, 0.1682], ["O", 0.4352, 0.7017, 0.8407], ["O", 0.3766, 0.253, 0.9769], ["Sc", 0.6502, 0.1009, 0.7022], ["Ta", 0.3767, 0.5164, 0.3801], ["O", 0.4595, 0.5705, 0.0512], ["O", 0.5471, 0.769, 0.117], ["Ta", 0.3563, 0.744, 0.6733], ["O", 0.6314, 0.982, 0.2539], ["O", 0.2002, 0.159, 0.2618], ["O", 0.5909, 0.965, 0.9949], ["O", 0.8053, 0.4558, 0.6632], ["O", 0.5055, 0.6076, 0.3136], ["O", 0.7546, 0.0906, 0.5468], ["Sc", 0.8422, 0.5918, 0.9019], ["Sc", 0.9525, 0.8228, 0.7612], ["Ta", 0.9108, 0.7255, 0.3201], ["O", 0.6088, 0.194, 0.0776], ["Sc", 0.3794, 0.7255, 0.0138], ["Sc", 0.1257, 0.6062, 0.8505], ["O", 0.3141, 0.3305, 0.7455], ["Sc", 0.1921, 0.9572, 0.8638], ["Sc", 0.8434, 0.2325, 0.4702], ["Ta", 0.4903, 0.9005, 0.2031], ["O", 0.7166, 0.1811, 0.3333], ["O", 0.9464, 0.2492, 0.6195], ["O", 0.6346, 0.4177, 0.1867], ["Sc", 0.1347, 0.5427, 0.1212], ["O", 0.5295, 0.4876, 0.7172], ["O", 0.7739, 0.1053, 0.8742], ["O", 0.7007, 0.6586, 0.799], ["O", 0.5058, 0.433, 0.4747], ["Sc", 0.0429, 0.1166, 0.6947], ["Sc", 0.7426, 0.111, 0.1738], ["O", 0.2376, 0.12, 0.4984], ["Ta", 0.4754, 0.1149, 0.9939], ["O", 0.6764, 0.8741, 0.4867], ["O", 0.3306, 0.8895, 0.7611], ["O", 0.6241, 0.282, 0.6681], ["Sc", 0.0365, 0.2542, 0.2042], ["Sc", 0.0998, 0.0486, 0.4069], ["O", 0.2448, 0.59, 0.2819], ["Sc", 0.3176, 0.2358, 0.3804], ["Sc", 0.9463, 0.3718, 0.7555], ["Sc", 0.486, 0.3176, 0.787], ["Ta", 0.2313, 0.0236, 0.1421], ["O", 0.4841, 0.1825, 0.3923], ["Sc", 0.7161, 0.3665, 0.0269], ["O", 0.8648, 0.8027, 0.9244], ["O", 0.0121, 0.9967, 0.5617], ["Sc", 0.0326, 0.78, 0.0224], ["Sc", 0.5976, 0.7284, 0.4215], ["Sc", 0.3324, 0.0218, 0.6229], ["O", 0.997, 0.7038, 0.182], ["Sc", 0.8481, 0.9332, 0.5123], ["O", 0.5076, 0.7478, 0.6029], ["O", 0.2793, 0.8535, 0.5499], ["O", 0.2542, 0.4001, 0.4571], ["O", 0.2073, 0.6785, 0.0163], ["O", 0.4514, 0.8444, 0.3547], ["O", 0.5193, 0.1338, 0.8317], ["O", 0.331, 0.861, 0.1327], ["O", 0.6889, 0.614, 0.5412], ["O", 0.116, 0.9355, 0.0454], ["O", 0.7074, 0.5633, 0.0173], ["O", 0.1192, 0.161, 0.057], ["O", 0.1853, 0.9332, 0.2908], ["O", 0.9971, 0.9956, 0.8254], ["O", 0.909, 0.5744, 0.4035], ["O", 0.2518, 0.6129, 0.7142], ["Sc", 0.0904, 0.5236, 0.3997], ["O", 0.4128, 0.0647, 0.1688], ["O", 0.0613, 0.4246, 0.2443], ["Ta", 0.747, 0.9489, 0.9289], ["Ta", 0.6469, 0.4455, 0.5932], ["O", 0.2134, 0.0946, 0.7479], ["O", 0.1164, 0.4318, 0.7969], ["O", 0.5577, 0.392, 0.9355], ["O", 0.7389, 0.7026, 0.2873], ["O", 0.9761, 0.1754, 0.3558], ["O", 0.8393, 0.4082, 0.8987], ["O", 0.2321, 0.4239, 0.0283], ["O", 0.8742, 0.2324, 0.1061], ["O", 0.0265, 0.2317, 0.8469], ["O", 0.7261, 0.3708, 0.455], ["O", 0.0533, 0.4878, 0.5714], ["Sc", 0.5639, 0.5735, 0.8787], ["Sc", 0.6036, 0.05, 0.4337], ["O", 0.9113, 0.8921, 0.353], ["O", 0.0794, 0.7147, 0.4102], ["O", 0.8428, 0.9918, 0.0658], ["O", 0.8646, 0.7782, 0.6056], ["Sc", 0.2449, 0.7756, 0.3861], ["O", 0.0046, 0.5885, 0.9901], ["Sc", 0.6773, 0.7665, 0.6639], ["Sc", 0.4138, 0.4016, 0.0789], ["Sc", 0.9552, 0.1237, 0.9707], ["Sc", 0.2005, 0.2952, 0.8941], ["O", 0.3196, 0.0271, 0.9759], ["O", 0.3969, 0.3762, 0.2624], ["O", 0.1082, 0.7924, 0.8417], ["O", 0.7195, 0.9196, 0.7561], ["Sc", 0.5926, 0.3229, 0.3364], ["O", 0.9617, 0.6298, 0.7588], ["O", 0.5118, 0.0448, 0.5991], ["Sc", 0.8959, 0.5912, 0.5866], ["Sc", 0.2211, 0.4487, 0.6416], ["O", 0.3292, 0.6322, 0.4982]]}, "structure_after_r2scan": {"lattice_angstrom": [[10.809, 0.08, -0.02], [0.08, 11.399, 0.178], [-0.02, 0.178, 11.218]], "sites_fractional": [["Sc", 0.6259, 0.5996, 0.1683], ["O", 0.4309, 0.6961, 0.8407], ["O", 0.3807, 0.2595, 0.9815], ["Sc", 0.6501, 0.1012, 0.7005], ["Ta", 0.3745, 0.5166, 0.3807], ["O", 0.4637, 0.5697, 0.0521], ["O", 0.5532, 0.7648, 0.1138], ["Ta", 0.3514, 0.7439, 0.6731], ["O", 0.6313, 0.9822, 0.2557], ["O", 0.1996, 0.1572, 0.2603], ["O", 0.5867, 0.9653, 0.0023], ["O", 0.8067, 0.4599, 0.667], ["O", 0.5091, 0.6025, 0.3144], ["O", 0.7529, 0.0868, 0.5443], ["Sc", 0.8464, 0.586, 0.9012], ["Sc", 0.9533, 0.8238, 0.7656], ["Ta", 0.9133, 0.7301, 0.3218], ["O", 0.6114, 0.1935, 0.0764], ["Sc", 0.3837, 0.7249, 0.0135], ["Sc", 0.1301, 0.6054, 0.8573], ["O", 0.3118, 0.3293, 0.7508], ["Sc", 0.1963, 0.9568, 0.8603], ["Sc", 0.8425, 0.2281, 0.4681], ["Ta", 0.4955, 0.897, 0.193], ["O", 0.7121, 0.1823, 0.3323], ["O", 0.9451, 0.2502, 0.616], ["O", 0.6246, 0.413, 0.1824], ["Sc", 0.135, 0.5405, 0.1268], ["O", 0.5291, 0.4857, 0.7172], ["O", 0.7771, 0.1006, 0.8693], ["O", 0.7016, 0.6594, 0.7995], ["O", 0.5034, 0.4303, 0.4782], ["Sc", 0.0434, 0.1152, 0.689], ["Sc", 0.7444, 0.1104, 0.1765], ["O", 0.2334, 0.1184, 0.4943], ["Ta", 0.4753, 0.1178, 0.9937], ["O", 0.6716, 0.8722, 0.4853], ["O", 0.3352, 0.8863, 0.7578], ["O", 0.6281, 0.2826, 0.6694], ["Sc", 0.0354, 0.256, 0.2018], ["Sc", 0.0985, 0.0453, 0.4009], ["O", 0.2386, 0.5894, 0.2837], ["Sc", 0.3079, 0.2411, 0.3821], ["Sc", 0.948, 0.3668, 0.7519], ["Sc", 0.4897, 0.3182, 0.7904], ["Ta", 0.2289, 0.0277, 0.1388], ["O", 0.4782, 0.1861, 0.3937], ["Sc", 0.7242, 0.3637, 0.0292], ["O", 0.8659, 0.8079, 0.9288], ["O", 0.0107, 0.0, 0.5578], ["Sc", 0.039, 0.7817, 0.0259], ["Sc", 0.5974, 0.7266, 0.4207], ["Sc", 0.3308, 0.0159, 0.6165], ["O", 0.9975, 0.704, 0.184], ["Sc", 0.8475, 0.9315, 0.5102], ["O", 0.5043, 0.7479, 0.602], ["O", 0.2728, 0.8513, 0.547], ["O", 0.2495, 0.4038, 0.4619], ["O", 0.2095, 0.6789, 0.0254], ["O", 0.447, 0.8358, 0.3419], ["O", 0.5196, 0.1365, 0.8323], ["O", 0.3345, 0.8671, 0.1169], ["O", 0.687, 0.6136, 0.5435], ["O", 0.108, 0.945, 0.0403], ["O", 0.7139, 0.5572, 0.0207], ["O", 0.1213, 0.1661, 0.0576], ["O", 0.1864, 0.9329, 0.2843], ["O", 0.9997, 0.9938, 0.82], ["O", 0.9042, 0.5806, 0.4084], ["O", 0.2478, 0.6132, 0.7113], ["Sc", 0.0844, 0.5201, 0.4022], ["O", 0.4122, 0.0615, 0.1662], ["O", 0.0575, 0.4215, 0.2495], ["Ta", 0.747, 0.9492, 0.931], ["Ta", 0.6473, 0.4451, 0.5926], ["O", 0.2173, 0.0854, 0.7378], ["O", 0.114, 0.4357, 0.8034], ["O", 0.5626, 0.3934, 0.9358], ["O", 0.737, 0.7069, 0.2875], ["O", 0.9719, 0.1715, 0.349], ["O", 0.8446, 0.4072, 0.8978], ["O", 0.2325, 0.4277, 0.0312], ["O", 0.873, 0.2315, 0.1006], ["O", 0.0323, 0.226, 0.8426], ["O", 0.7288, 0.3699, 0.4559], ["O", 0.05, 0.4884, 0.577], ["Sc", 0.5647, 0.5698, 0.8771], ["Sc", 0.5999, 0.0517, 0.4311], ["O", 0.9128, 0.893, 0.352], ["O", 0.0782, 0.7133, 0.4132], ["O", 0.8431, 0.9944, 0.0664], ["O", 0.8637, 0.7819, 0.6098], ["Sc", 0.2477, 0.7745, 0.3865], ["O", 0.0057, 0.5911, 0.9947], ["Sc", 0.674, 0.7723, 0.6666], ["Sc", 0.4269, 0.4014, 0.0838], ["Sc", 0.9613, 0.1167, 0.9689], ["Sc", 0.2006, 0.3014, 0.9023], ["O", 0.3147, 0.0404, 0.9709], ["O", 0.3929, 0.3799, 0.2671], ["O", 0.1146, 0.7915, 0.8472], ["O", 0.7126, 0.9191, 0.7608], ["Sc", 0.5892, 0.3238, 0.339], ["O", 0.9665, 0.6363, 0.7621], ["O", 0.5121, 0.0436, 0.5972], ["Sc", 0.8949, 0.5974, 0.5921], ["Sc", 0.222, 0.4515, 0.6462], ["O", 0.3311, 0.6322, 0.4951]]}, "run_times": ["r²SCAN and HSE06 on the channel's crystal in our DFT code (8 atoms): 59 s on 16 vCPUs (AMD EPYC).", "melt and quench of the insulator on the channel with PET-MAD, 10 runs (278 atoms): 1,258 to 1,585 s each on 16 vCPUs (AMD EPYC).", "r²SCAN relaxation of the stack in our DFT code, 10 runs (278 atoms): 503 to 849 s each on 16 vCPUs (AMD EPYC, Intel Xeon).", "melt, quench and vibrations of the glass with PET-MAD, on its energy's gradient, 6 runs (108 atoms): 2,922 to 3,204 s each on 4 vCPUs (Intel Xeon).", "r²SCAN relaxation of the glass in our DFT code, 6 runs (108 atoms): 87 to 781 s each on 16 vCPUs (AMD EPYC, Intel Xeon).", "levels of the glass in our DFT code, once with HSE06 and twice with dielectric-dependent PBE0, 6 runs (108 atoms): 212 to 793 s each on 16 vCPUs (AMD EPYC, Intel Xeon)."]}